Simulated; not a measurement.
{"formula": "CaSnO3", "space_group": "Imma", "property": "surface energy and band edges", "of": {"face": "(1 2 1)", "termination": "2 O, with O at 0.73 Å beneath it as cut"}, "method": {"name": "r²SCAN on a slab, with HSE06 for the band edges that are marked so", "program": "dft", "known_error": "In our tests on ten faces, ionisation energies were on average 0.4 eV off in HSE06 and 0.8 in r²SCAN, and up to 1.1 and 1.7 too low (MgO), and seven faces' affinities 0.3 and 0.4 eV off on average, and up to 0.9 and 1.2; the surface energy is untested."}, "notes": ["The band edges are the crystal's own, and leave out the face's states in the gap.", "The cut breaks 9.0 Ca–O (2.42 to 2.91 Å) and 9.0 Sn–O (2.05 to 2.07 Å) bonds per nm², for the two new faces together.", "The slab is bare and stoichiometric. A learned potential (PET-OMat) chose its cut and starting positions, from which r²SCAN relaxed it, with its middle held. A reconstruction may have been missed.", "The values leave out spin–orbit coupling.", "The remaining notes are on the crystal's structure and ground state.", "The gap in r²SCAN is typically 20 to 30% too narrow, by our tests."], "structure": {"cell": {"a": 5.64, "b": 7.916, "c": 5.608}, "sites": [["Ca", "4e", 0, 0.25, 0.4782], ["Sn", "4a", 0, 0, 0], ["O", "4e", 0, 0.25, 0.8907], ["O", "8g", 0.25, 0.0618, 0.25]], "relaxed_in": "r²SCAN", "starting_structure": "a calculated one from the Open Quantum Materials Database", "slab": {"atoms": 60, "thickness_A": 16.8, "surface_cell": {"a": 5.61, "b": 7.95, "gamma": 90.2}}}, "values": {"surface_energy_J_per_m2": 1.35, "ionisation_energy_eV": 6.83, "electron_affinity_eV": 3.8, "ionisation_energy_hse06_eV": 7.56, "electron_affinity_hse06_eV": 3.59, "gap_at_face_eV": 2.2, "filled_surface_states_above_valence_top_eV": 0.44, "empty_surface_states_below_conduction_bottom_eV": 0.4, "tensile_surface_stress_averaged_over_directions_N_per_m": 1.4, "outer_atoms_move_out_from_slab_middle_A": {"O": -0.12}}, "measured": ["Measured on CaSnO3 (Pnma): ionisation energy 8.305 eV (film, 12 nm, in situ UPS).", "Measured on CaSnO3 (Pnma): ionisation energy 8.207 eV (film, 17 nm, in situ UPS)."], "ground_state": {"method": "r²SCAN", "program": "dft", "energy_above_hull_meV_per_atom": 30, "magnetic_order": "none"}, "notes_on_the_results": {"notes": ["The remaining notes are on the crystal's structure and ground state.", "The crystal lies 30 meV per atom above another structure of this formula, a measured one (COD 9015404) in space group Pnma."]}, "run_times": {"this_property": ["The learned potential PET-OMat, first guess at the structure, which DFT may not use (10 atoms): 8 s on 4 vCPUs (Intel Xeon).", "The learned potential PET-OMat, screening and relaxations of candidate slabs, 3 runs (at most 128 atoms): from 59 s (1 face) to 6.5 min (13 faces) on 16 vCPUs (Intel Xeon), summing to 8.9 min.", "r²SCAN relaxation in a fixed cell, 6 runs (cell with vacuum): from 11 s (30 atoms, 9 k-points, 5 steps) to 47 s (100 atoms, 6 k-points, 7 steps) on 16 vCPUs, summing to 2.5 min.", "r²SCAN single point, 8 runs (cell with vacuum): from 13 s (40 atoms, 6 k-points) to 50 s (100 atoms, 12 k-points) on 16 vCPUs, summing to 3.2 min.", "r²SCAN single point, 5 runs: from 8 s (10 atoms, 112 k-points) to 41 s (30 atoms, 16 k-points, cell with vacuum) on 4 vCPUs (Intel Xeon), summing to 2.1 min.", "r²SCAN single point with band energies, 3 runs (cell with vacuum): from 51 s (50 atoms, 16 k-points, bands at 24 k-points) to 2.7 min (100 atoms, 12 k-points, bands at 18 k-points) on 16 vCPUs (AMD EPYC), summing to 4.5 min.", "r²SCAN single point with band energies, 2 runs (10 atoms, bands at 1 k-point): 7 s (48 k-points) and 7 s (4×4×4 k-mesh) on 4 vCPUs (Intel Xeon).", "HSE06 single point with band energies (10 atoms, 48 k-points, bands at 3 k-points): 10 s on 16 vCPUs (AMD EPYC).", "HSE06 single point, 3 runs (cell with vacuum): from 29 s (30 atoms, 9 k-points) to 1.9 min (60 atoms, 6 k-points) on 16 vCPUs, summing to 3.2 min.", "Together these used 6.2 vCPU-hours.", "These runs were for 3 cuts of its faces together."]}}